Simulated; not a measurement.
{"material": "amorphous SiO₂/largely crystalline HfO₂ with an oxide layer of 50% Li and 50% P", "family": "dipole layers between amorphous silica and largely crystalline hafnia", "design": {"dopant": "Li", "codopant": "P", "share": 50}, "added_cations_1e14_per_cm2": {"Li": 3.63, "P": 3.63}, "method": "Learned potentials made this structure. NEP89 quenched the two films, and PET-MAD relaxed them, and then, with every mass set to 25 u, melted the middle of the stack at 5000 K, held it at 3200 K for 4.5 ps, cooled it to 1400 K in 9 ps and then to 100 K, and relaxed it. r²SCAN at 500 eV (PAW, Γ point, dipole correction) then relaxed it for up to 12 steps, towards 0.12 eV/Å. Atoms tagged 0 stayed where the potentials put them, and those tagged 2 moved as one body. The undoped stacks' and crystalline oxides' values were calculated beforehand in the DFT code, with the same PAW files. A threshold shift is the vacuum step of a blank, which is the same stack with a layer of HfO₂, less this stack's. In trials with P alone, no chain of bonds joined the silica to the hafnia in 3 of 16 cells. The shift of such a cell is that of two separate faces with the oxide between them, and not of a bonded gate stack.", "check_against_measurements": "This method missed its check: for six elements, differences between mean shifts were 0.32 V off, where 0.25 was allowed and predicting no change gives 0.44. That supports a large change's direction, and not its size. The other quantities are unchecked. No measured shift was compared for Li. No measured shift was compared for P.", "limits": "There is no silicon channel, gate metal or fixed charge, and the layer was put at the interface by hand. The potentials have no explicit long-range electrostatics. PET-MAD's energies favour large dipoles more than r²SCAN's do, so it probably exaggerates differences between layers. The slab's free faces can set its gap. The melt's height is fixed by an assumed volume for each oxide, which the added thickness mostly repeats.", "note": "This is one small glass. Its step scatters from glass to glass by 0.6 to 1.2 V, depending on the layer, so only the mean of many is a prediction. A state's shares are as the DFT code divides it among the atoms, and another division would give other shares.", "zero_of_the_shifts": "The blank only adds HfO₂ to HfO₂, which should shift nothing, yet its vacuum step lies 0.26 ± 0.05 V from that of the stack with no layer, for an unknown cause. So the zero of these shifts is unsure by about that much, and those from the blank were mostly more negative than the measured ones.", "threshold_shift_of_all_cells_V": {"mean": -0.717, "standard_error": 0.1, "cells": 127, "mean_from_the_stack_with_no_layer": -0.445}, "r2SCAN": {"vacuum_step_hafnia_less_silica_eV": -0.844, "slab_gap_eV": 4.516, "highest_filled_state_shares": {"Si": 0.0, "O": 0.96, "Hf": 0.04, "P": 0.0, "Li": 0.0}, "lowest_empty_state_shares": {"Si": 0.0, "O": 0.39, "Hf": 0.61, "P": 0.0, "Li": 0.0}, "threshold_shift_V": -0.636, "largest_force_left_eV_per_angstrom": 0.091, "dopants": {"Li": {"effective_coordination_number": 3.52, "oxygen_bond_angstrom": 1.972, "share_of_its_oxygens_on_Si": 0.2, "share_of_its_oxygens_on_Hf": 0.73}, "P": {"effective_coordination_number": 3.91, "oxygen_bond_angstrom": 1.531, "share_of_its_oxygens_on_Si": 0.4, "share_of_its_oxygens_on_Hf": 0.4}}, "Si_O_Si_bridges": 41, "oxygens_on_one_Si": 15, "O_O_bonds": 0}, "structure_from_the_learned_potentials": {"cell_angstrom": [10.5, 10.5, 29.0], "elements": "Si O Si O O O O O O Si O O Si O O O Si O O O Si O O O Si O O O O O Si O Si Si Si Si Si Si O O O O O Si Si O O O Si O O Si O Si Si O O Si O Si O O O O Si O O O O O Si O O Hf O O O O O O O O Hf Hf O Hf O O Hf O O O O O O O O O Hf Hf Hf Hf Hf Hf Hf O Hf O O O O O Hf Hf Hf Hf O O O Hf O O O Hf O O O Hf O O O O O Hf Hf O O O O Hf O Hf O O O P Li O O O P O O O Li O P O P Li O O O Li", "tags": "00101001100001000111111100000101000011100011011011010110011001000110111021122122111211212121211222121211122111121121221122221122221212211212122111111111111111111111", "positions_angstrom": [[4.132, 8.754, 6.035], [2.688, 8.373, 5.333], [2.317, 10.387, 12.317], [7.721, 10.191, 6.396], [8.818, 9.715, 14.143], [3.812, 10.216, 6.643], [1.936, 1.716, 6.154], [4.444, 2.651, 10.39], [5.295, 7.209, 12.029], [5.612, 3.394, 6.747], [0.353, 2.418, 8.243], [10.269, 0.332, 6.75], [8.254, 7.881, 8.571], [9.322, 2.713, 10.41], [8.756, 3.938, 8.006], [3.432, 5.638, 8.453], [9.342, 2.672, 8.837], [1.773, 2.526, 10.477], [0.834, 3.558, 17.711], [6.991, 3.209, 10.98], [4.558, 6.253, 10.906], [5.555, 5.208, 10.233], [10.314, 3.31, 12.429], [1.424, 6.781, 10.279], [0.407, 1.832, 6.705], [3.043, 1.366, 8.423], [9.001, 9.326, 8.553], [4.945, 4.82, 6.324], [0.233, 7.231, 5.655], [1.759, 8.878, 12.006], [9.237, 6.753, 6.093], [3.812, 7.392, 10.035], [8.638, 3.799, 6.379], [2.546, 6.866, 9.078], [3.883, 5.871, 6.898], [1.753, 7.31, 6.181], [1.022, 7.453, 11.747], [8.736, 3.535, 11.725], [3.185, 0.4, 11.006], [9.83, 2.774, 5.878], [2.514, 5.866, 6.003], [5.71, 3.415, 8.351], [3.138, 5.096, 14.108], [3.444, 0.355, 15.289], [7.04, 8.724, 6.177], [8.834, 5.125, 11.327], [3.158, 10.46, 13.711], [8.46, 1.379, 8.359], [5.755, 3.577, 9.985], [1.084, 0.954, 12.458], [4.424, 7.41, 6.923], [1.949, 6.213, 14.483], [5.634, 8.903, 5.373], [8.626, 6.696, 11.371], [1.123, 2.508, 11.98], [9.16, 6.843, 7.716], [8.917, 5.226, 5.666], [3.132, 1.726, 10.022], [7.916, 7.306, 10.045], [3.354, 1.25, 6.855], [6.888, 8.104, 7.699], [9.915, 7.608, 11.633], [7.098, 3.296, 6.082], [4.581, 2.198, 6.343], [8.854, 0.055, 7.509], [4.182, 9.527, 16.005], [4.59, 0.921, 18.117], [1.863, 7.658, 7.8], [5.768, 6.587, 14.385], [6.391, 8.854, 13.512], [7.413, 2.469, 18.688], [8.114, 7.74, 5.43], [9.125, 1.558, 23.612], [5.149, 2.755, 16.981], [0.714, 6.183, 18.271], [6.316, 1.555, 23.663], [9.126, 5.06, 23.61], [7.859, 8.635, 20.065], [1.386, 3.306, 21.851], [3.881, 8.556, 23.613], [5.899, 6.318, 19.253], [1.248, 5.575, 15.788], [5.826, 10.107, 17.196], [10.42, 10.304, 23.239], [2.763, 8.461, 20.081], [1.652, 1.619, 17.876], [3.876, 1.562, 23.608], [8.595, 6.351, 17.922], [7.753, 1.557, 22.14], [10.447, 8.989, 16.427], [3.917, 6.806, 21.654], [10.12, 0.785, 17.936], [9.132, 8.558, 23.613], [9.033, 4.354, 15.448], [6.124, 7.971, 16.789], [3.873, 5.06, 23.614], [6.315, 5.056, 23.664], [3.911, 3.313, 21.654], [9.724, 4.822, 17.336], [5.17, 6.807, 23.239], [4.087, 6.961, 19.565], [2.504, 5.058, 22.138], [7.196, 7.548, 18.476], [1.112, 8.277, 17.837], [4.415, 7.186, 16.071], [6.636, 3.307, 21.85], [10.423, 6.807, 23.235], [5.169, 9.005, 18.925], [6.96, 0.687, 13.036], [7.891, 1.439, 19.891], [5.977, 3.254, 18.829], [9.162, 3.306, 21.656], [2.402, 4.985, 17.613], [9.111, 10.455, 16.246], [7.753, 5.057, 22.139], [3.596, 10.277, 19.506], [9.165, 10.305, 21.655], [1.066, 5.057, 23.661], [2.83, 7.494, 14.888], [9.105, 10.164, 19.49], [1.066, 1.556, 23.667], [6.322, 8.558, 23.665], [6.639, 10.306, 21.847], [5.165, 3.307, 23.237], [2.467, 1.477, 19.866], [2.143, 10.018, 18.14], [6.641, 6.808, 21.853], [5.173, 10.305, 23.238], [1.389, 10.307, 21.851], [3.916, 10.304, 21.656], [3.113, 7.171, 17.684], [9.166, 6.808, 21.653], [3.27, 3.09, 17.679], [2.508, 8.558, 22.139], [2.502, 1.557, 22.14], [7.976, 9.62, 17.77], [3.074, 5.21, 19.597], [1.392, 6.809, 21.845], [8.573, 3.521, 18.289], [10.416, 3.306, 23.239], [2.127, 0.99, 16.014], [7.757, 8.557, 22.14], [1.072, 8.555, 23.662], [10.479, 8.722, 19.376], [2.422, 3.2, 12.789], [6.287, 7.355, 13.197], [10.367, 6.912, 20.089], [3.439, 5.284, 11.672], [4.625, 1.482, 15.495], [4.895, 3.748, 13.083], [8.17, 3.198, 14.899], [4.365, 5.172, 16.519], [6.96, 1.501, 17.406], [6.726, 3.394, 15.453], [6.216, 2.363, 12.642], [1.205, 6.491, 13.06], [3.514, 4.267, 12.874], [7.654, 6.876, 12.714], [7.361, 10.116, 13.962], [5.551, 4.675, 14.669], [6.977, 10.303, 15.455], [7.99, 3.36, 13.308], [8.836, 1.869, 15.261], [4.216, 3.466, 19.769]]}, "structure_after_r2SCAN": {"cell_angstrom": [10.5, 10.5, 29.0], "elements": "Si O Si O O O O O O Si O O Si O O O Si O O O Si O O O Si O O O O O Si O Si Si Si Si Si Si O O O O O Si Si O O O Si O O Si O Si Si O O Si O Si O O O O Si O O O O O Si O O Hf O O O O O O O O Hf Hf O Hf O O Hf O O O O O O O O O Hf Hf Hf Hf Hf Hf Hf O Hf O O O O O Hf Hf Hf Hf O O O Hf O O O Hf O O O Hf O O O O O Hf Hf O O O O Hf O Hf O O O P Li O O O P O O O Li O P O P Li O O O Li", "tags": "00101001100001000111111100000101000011100011011011010110011001000110111021122122111211212121211222121211122111121121221122221122221212211212122111111111111111111111", "positions_angstrom": [[4.132, 8.754, 6.035], [2.688, 8.373, 5.333], [2.331, 10.515, 12.182], [7.721, 10.191, 6.396], [9.016, 10.034, 13.801], [3.812, 10.216, 6.643], [1.936, 1.716, 6.154], [4.475, 2.76, 10.39], [5.469, 7.419, 11.785], [5.612, 3.394, 6.747], [0.353, 2.418, 8.243], [10.269, 0.332, 6.75], [8.254, 7.881, 8.571], [9.346, 2.705, 10.408], [8.756, 3.938, 8.006], [3.432, 5.638, 8.453], [9.342, 2.672, 8.837], [1.825, 2.676, 10.382], [0.96, 3.932, 17.438], [7.052, 3.384, 10.891], [4.614, 6.391, 10.829], [5.554, 5.31, 10.143], [10.437, 3.502, 12.334], [1.423, 6.803, 10.25], [0.407, 1.832, 6.705], [3.043, 1.366, 8.423], [9.001, 9.326, 8.553], [4.945, 4.82, 6.324], [0.233, 7.231, 5.655], [1.767, 9.016, 11.864], [9.237, 6.753, 6.093], [3.806, 7.481, 9.957], [8.638, 3.799, 6.379], [2.546, 6.866, 9.078], [3.883, 5.871, 6.898], [1.753, 7.31, 6.181], [1.009, 7.607, 11.632], [8.852, 3.686, 11.63], [3.211, 0.498, 10.897], [9.83, 2.774, 5.878], [2.514, 5.866, 6.003], [5.71, 3.415, 8.351], [2.95, 5.146, 14.062], [3.544, 0.636, 15.038], [7.04, 8.724, 6.177], [9.008, 5.24, 11.139], [3.243, 10.622, 13.515], [8.46, 1.379, 8.359], [5.778, 3.68, 9.953], [1.113, 1.091, 12.348], [4.424, 7.41, 6.923], [1.95, 6.455, 14.313], [5.634, 8.903, 5.373], [8.699, 6.782, 11.281], [1.209, 2.65, 11.893], [9.16, 6.843, 7.716], [8.917, 5.226, 5.666], [3.173, 1.844, 9.975], [7.862, 7.342, 10.023], [3.354, 1.25, 6.855], [6.888, 8.104, 7.699], [9.913, 7.806, 11.464], [7.098, 3.296, 6.082], [4.581, 2.198, 6.343], [8.854, 0.055, 7.509], [4.234, 9.802, 15.769], [4.744, 1.281, 17.817], [1.863, 7.658, 7.8], [5.805, 6.901, 14.168], [6.653, 9.065, 13.168], [7.559, 2.844, 18.308], [8.114, 7.74, 5.43], [9.203, 1.95, 23.229], [5.25, 3.074, 16.682], [0.843, 6.538, 18.095], [6.394, 1.947, 23.279], [9.204, 5.452, 23.227], [7.931, 9.027, 19.688], [1.464, 3.698, 21.468], [3.959, 8.948, 23.23], [6.02, 6.681, 18.872], [1.192, 6.011, 15.658], [5.96, 10.479, 16.813], [10.498, 10.696, 22.856], [2.836, 8.836, 19.694], [1.739, 1.991, 17.552], [3.954, 1.954, 23.225], [8.741, 6.758, 17.582], [7.831, 1.949, 21.756], [10.612, 9.308, 16.132], [3.995, 7.197, 21.27], [10.232, 1.143, 17.591], [9.21, 8.95, 23.23], [9.17, 4.718, 15.154], [6.269, 8.35, 16.409], [3.951, 5.452, 23.231], [6.393, 5.448, 23.28], [3.989, 3.705, 21.27], [9.902, 5.247, 17.025], [5.248, 7.198, 22.856], [4.232, 7.364, 19.225], [2.582, 5.45, 21.754], [7.306, 7.923, 18.099], [1.249, 8.629, 17.589], [4.503, 7.566, 15.796], [6.714, 3.699, 21.466], [10.501, 7.199, 22.852], [5.259, 9.332, 18.558], [7.127, 0.916, 12.643], [8.011, 1.829, 19.525], [6.117, 3.622, 18.465], [9.24, 3.697, 21.272], [2.534, 5.329, 17.378], [9.279, 10.763, 15.914], [7.831, 5.449, 21.756], [3.71, 10.643, 19.141], [9.243, 10.697, 21.272], [1.144, 5.449, 23.277], [2.955, 7.684, 14.537], [9.193, 10.539, 19.137], [1.144, 1.948, 23.283], [6.4, 8.95, 23.282], [6.717, 10.698, 21.464], [5.243, 3.699, 22.854], [2.549, 1.833, 19.496], [2.262, 10.393, 17.778], [6.719, 7.2, 21.469], [5.251, 10.697, 22.854], [1.467, 10.699, 21.468], [3.994, 10.695, 21.273], [3.196, 7.521, 17.382], [9.244, 7.2, 21.27], [3.385, 3.431, 17.351], [2.586, 8.95, 21.756], [2.58, 1.949, 21.757], [8.1, 9.974, 17.399], [3.234, 5.576, 19.285], [1.47, 7.2, 21.462], [8.706, 3.901, 17.906], [10.494, 3.697, 22.856], [2.249, 1.372, 15.684], [7.835, 8.949, 21.757], [1.15, 8.947, 23.279], [10.573, 9.111, 19.071], [2.587, 3.249, 12.65], [6.425, 7.568, 12.976], [10.426, 7.274, 19.726], [3.509, 5.487, 11.691], [4.81, 1.676, 15.226], [4.952, 4.003, 13.126], [8.306, 3.534, 14.711], [4.468, 5.55, 16.241], [7.081, 1.836, 17.069], [6.868, 3.744, 15.265], [6.293, 2.606, 12.574], [1.134, 6.657, 12.938], [3.548, 4.421, 12.854], [7.752, 6.892, 12.638], [7.555, 10.391, 13.606], [5.69, 5.059, 14.572], [7.126, 10.608, 15.074], [8.067, 3.606, 13.137], [8.986, 2.216, 15.049], [4.417, 3.89, 19.441]]}, "run_times": ["melt and quench of 2 cells with the learned potential PET-MAD, 64 runs (164 atoms): 2,331 to 5,961 s each on 4 vCPUs (AMD EPYC, Intel Xeon).", "r²SCAN relaxation, 128 runs (164 atoms): 110 to 1,378 s each on 16 vCPUs (AMD EPYC, Intel Xeon).", "HSE06 single point, 4 runs (164 atoms): 411 to 694 s each on 16 vCPUs (AMD EPYC, Intel Xeon)."]}